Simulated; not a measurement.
{"film": "amorphous InGaZnO₄ of low density (5.53 g/cm³)", "defect": "an oxygen vacancy", "method": "Plane-wave PAW DFT in VASP 6.6.1, with the potentials In_d, Ga_d_GW, Zn, O and H, at 450 eV, in a periodic amorphous cell of about 72 metal atoms, made self-consistent at the one k-point (¼, ¼, ¼). Each run begins with a rough one in PBEsol, which in a charged cell gives a BRMIX warning, as it starts from neutral atoms. Every run is a single point at a structure that r²SCAN relaxed in our DFT code, in a cell that a learned potential had quenched. A defect's structure is a minimum from a search about one site. It needn't be the lowest there, nor its charge the stable one. The cell has one defect for about 100 O, and a uniform background cancels any charge. Its O are matched to the perfect film's by the least movement, which also names any vacant site, and a distance from the defect is from the nearest of that site and its H. r²SCAN and LAK are meta-GGAs, and HSE06 is a screened hybrid. A shift is a core electron's binding energy, as XPS sees it, less its element's mean in the perfect cell. An initial-state shift has no hole, and is that of the depth of r²SCAN's 1s level, for the metals too. A shift with the hole comes from the cost in total energy of taking an electron from one atom's O 1s, In 3d, Ga 2p or Zn 2p shell and out of the cell, while the valence electrons relax, without spin, and the atoms and the other core electrons are held. That cost less the 1s level's depth is set against its mean over eight O, or two atoms of that metal, drawn at random from the perfect cell, and the difference is added to the initial-state shift. A defect's cell is aligned with the perfect one on the levels of the half of the atoms that lie furthest from the defect. The atoms described are any hydroxyl's O, the nearest metal to any H on metal and, where electrons are trapped, the nearby metal or pair of metals whose spheres gain most s electrons in r²SCAN. Beside an H, those must also match the metals that hold the electrons in our DFT code. If that leaves no O or no metal, the most changed one is added, which is that within 4 Å whose 1s level the defect moves most, up or down. In, Ga and Zn count as bonded to O within 2.65, 2.35 and 2.5 Å, and to H within 2.45, 2.2 and 2.25, and H to O within 1.3.", "film's_making": "The film is modelled by 8 cubic, periodic and stoichiometric cells of 168 atoms, with no surface and no hydrogen of their own. A learned potential cooled each from a melt, at 10 K/ps from 1,900 to 700 K, in a swollen box that it then released, which left it less dense, with wider voids. r²SCAN relaxed the cells to zero pressure, though a cube keeps a shear stress of about 1 GPa, and aged them: it put a vacancy (neutral, and +2) or a proton at each O, or a hydride beside each metal atom, relaxed, undid that and relaxed again, and kept any form that was over 0.04 eV lower with no O–O or metal–metal bond. A wider search can still find lower ones. A sputtered or ALD film isn't made so, and its structure may differ.", "known_errors": "An initial-state shift can have the wrong sign beside a defect: in our first 450 or so defects, r²SCAN's hole added 0.4 to 1.0 eV at a hydroxyl, and took 0.3 to 1.0 eV from a metal with trapped electrons, 0.2 ± 0.1 from a hydride's metal and 0.1 ± 0.2 from an O beside a vacancy. Beside a charged defect that was alone, with no free carriers, the shifts would be roughly 0.2 eV higher for each positive charge and lower for each negative one, which can be 100% of them, and that isn't added. The few drawn atoms leave the zero of the shifts with a hole unsure by about 0.04 eV, or 8% of a shift of 0.5 eV. In five defects' cells, a cutoff of 600 eV or four k-points moved r²SCAN's shifts by at most 0.01 eV, or 2% of their mean size. Between gases, such shifts were within about 5% of those of PySCF with all electrons, though each metal had only two or three gases. No larger cell was tried, and no second code has repeated a film.", "lab_check": "Against hydroxyls' measured O 1s shifts in eight crystalline hydroxides and oxyhydroxides, r²SCAN's were 14% (0.16 eV) off on average, mostly too small, which passes our bar of 25%. LAK's and HSE06's were 12% off. In amorphous InGaZnO₄, ZnGa₂O₄ and ZnAl₂O₄, seven separations of O 1s from a metal's line, less the same in that metal's own oxide, were 92% (0.23 eV) off in r²SCAN, which misses that bar, though the sources themselves scatter by 0.1 to 0.3 eV. The shifts of metal–metal bonds in GaSe and InSe had the right sign and were 33% too small, but are too few for a test. No shift at a vacancy or a hydride was checked.", "series": "XPS shifts: oxygen vacancies in amorphous InGaZnO₄ of low density (5.53 g/cm³)", "cell": {"name": "cell 1, site 111", "atoms_with_no_defect": "In24 Ga24 Zn24 O96", "side_Å": 13.11, "film's_density_g/cm³": 5.53}, "charge": "+2", "metals_about_the_vacant_site_in_the_perfect_film": "InGa2", "atoms_within_4_Å_of_the_defect_or_described_below,_by_their_numbers_in_this_cell,_xyz_in_Å": "the vacant site: 0.00 0.00 0.00; In 12: -0.80 0.13 -2.16; O 122: -0.02 1.91 -1.41; Ga 29: 1.23 2.16 -0.12; O 125: 1.01 -1.13 -2.13; O 139: -0.18 -1.91 2.14; Zn 51: 2.62 -0.66 -1.06; O 105: 2.74 1.07 -0.15; O 114: 0.51 2.47 1.57; O 95: -2.67 0.02 -1.35; Ga 35: 1.11 -2.68 0.99; O 154: 2.53 -1.66 0.61; O 94: -2.47 1.40 1.41; O 134: -0.06 -3.15 -0.34; O 127: 1.83 -0.03 2.91; Ga 40: -1.32 2.79 1.68; Zn 54: -3.08 1.70 -0.42; Ga 36: 0.05 -2.88 -2.18; O 112: -1.18 -1.77 -3.21; Ga 41: 0.70 -1.21 3.61", "atoms": [{"line": "O 1s of atom 122", "is": "the most changed O within 4 Å", "neighbours_(and_how_many_O_each_metal_has)": "Ga at 1.82 Å (4 O), Zn at 2.02 Å (5 O), In at 2.08 Å (5 O)", "from_the_defect_Å": 2.38, "in_the_perfect_film": "Ga at 1.85 Å (4 O), Zn at 1.94 Å (5 O), In at 2.13 Å (6 O)", "moved_from_there_Å": 0.3, "initial-state_shift_in_r²SCAN_eV": 0.28, "of_which_the_change_from_the_perfect_film_eV": 0.77, "shift_with_the_hole_eV": {"r²SCAN": 0.46, "LAK": 0.49, "HSE06": 0.45}}, {"line": "Ga 2p of atom 35", "is": "the most changed metal within 4 Å", "neighbours": "O at 1.79, 1.83, 1.89 and 1.95 Å; nearest metal Zn at 2.82 Å", "from_the_defect_Å": 3.06, "in_the_perfect_film": "O at 1.81, 1.83, 1.85 and 1.86 Å; nearest metal Zn at 2.85 Å", "moved_from_there_Å": 1.26, "initial-state_shift_in_r²SCAN_eV": 0.48, "of_which_the_change_from_the_perfect_film_eV": 0.62, "shift_with_the_hole_eV": {"r²SCAN": 0.44, "LAK": 0.5, "HSE06": 0.48}}], "other_atoms_within_4_Å": {"columns": "the atom (and its neighbours), its distance from the defect in Å, its initial-state shift in r²SCAN, and the change in that from the perfect film, in eV", "rows": ["In 12 (5 O, was 6 O) 2.30 0.28 0.33", "Ga 29 (4 O) 2.48 0.18 0.25", "O 125 (InGaZn2) 2.61 0.65 0.38", "O 139 (Ga3) 2.87 0.92 0.16", "Zn 51 (4 O) 2.90 -0.30 -0.23", "O 105 (InGaZn, was In2GaZn) 2.95 0.23 -0.11", "O 114 (InGa2) 2.97 0.13 0.06", "O 95 (In2Zn, was In2Zn2) 2.99 -0.58 -0.12", "O 154 (InGaZn) 3.09 -0.15 0.15", "O 94 (Ga2Zn) 3.17 0.14 -0.04", "O 134 (Ga2Zn) 3.17 0.44 0.14", "O 127 (In2Ga) 3.44 0.05 0.00", "Ga 40 (4 O) 3.51 -0.31 -0.01", "Zn 54 (4 O) 3.55 -0.38 -0.10", "Ga 36 (5 O) 3.62 0.52 0.10", "O 112 (InGa2Zn) 3.85 0.42 0.03", "Ga 41 (4 O) 3.87 0.27 0.02"]}, "initial-state_shifts_in_r²SCAN_of_the_cell's_95_O": {"mean_change_from_the_perfect_film_of_the_11_within_4_Å_eV": 0.13, "greatest_eV": {"here": 1.23, "at_the_same_sites_in_the_perfect_film": 1.17}, "number_over_+0.8_eV": {"here": 3, "at_the_same_sites_in_the_perfect_film": 2}}, "rough_addition_to_the_shifts_beside_the_defect_if_it_were_alone,_with_no_background_or_free_carriers,_as_a_point_charge_in_the_film's_calculated_static_permittivity_eV": 0.47, "mean_seconds_for_one_hole_on_16_vCPUs,_with_the_last_two_starting_from_r²SCAN's_orbitals": {"the start in PBEsol": 320, "r²SCAN": 512, "LAK": 585, "HSE06": 3202}, "run_times": ["r²SCAN ground state, with core levels and field gradients, in VASP, 2 runs (167 to 168 atoms): 456 to 1,008 s each on 16 vCPUs (AMD EPYC, Intel Xeon).", "single points with a core hole in r²SCAN, then LAK, then HSE06, in VASP, 2 runs (167 atoms): 4,057 to 5,185 s each on 16 vCPUs (AMD EPYC, Intel Xeon).", "LAK ground state, with core levels and field gradients, in VASP (167 atoms): 972 s on 16 vCPUs (AMD EPYC).", "HSE06 ground state, with core levels and field gradients, in VASP (167 atoms): 2,023 s on 16 vCPUs (Intel Xeon)."]}